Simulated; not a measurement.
{"material": "amorphous InGaZnO₄", "defect": "Cd in place of Zn", "method": "These results are calculated by density functional theory, in the hybrid HSE06 unless a key names another functional. The film is modelled by 6 periodic cells, with no surface, which were chosen from 8 for a low energy and a wide gap. First the learned potential PET-MAD-S 1.6 quenched them from the melt at about 60 K/ps, with springs to keep hot anions from pairing. r²SCAN then aged each by keeping whichever of over 100 local disturbances lowered it, and r²SCAN+rVV10 relaxed it to zero stress. Plain r²SCAN then relaxed its atoms once more. Each site is a random Zn atom of a cell. The film only relaxes about the defect, and isn't melted or annealed with it, so an impurity that was there during growth may be bonded otherwise. Our plane-wave PAW DFT code relaxed each charge at fixed volume and spin, first in r²SCAN (500 eV) from distorted starts and from the neighbouring charges' structures, and then in HSE06 (450 eV) from the best of those, at the k-point (¼, ¼, ¼), with Γ too for the band edges. Spin–orbit coupling and zero-point motion are left out. Charged cells have Kumagai and Oba's correction, and vertical levels that of Gake et al., both in our own code, with the film's dielectric constants from perturbation theory in r²SCAN, at Γ in one to three of its cells.", "known_error": "In our tests, mostly on vacancies, H and main-group guests in oxides and nitrides, a site's thermodynamic level in HSE06 moved by 0.05 eV in VASP at the same structures (root mean square), by 0.2 in a cell four times as large, and by 0.2 with 60% more starts, which moved a mean of six sites by 0.1. Most hardly moved, and a few by 1 eV or more. Those starts moved HSE06's vertical levels by 0.4 eV, and formation energies in both HSE06 and r²SCAN by 0.2, apart from two sites in Si₃N₄. Where we compared them, HSE06's gaps of such cells lay from about 1.5 eV under measured ones (SiO₂ and AlN) to about 1 over (Nb₂O₅), so whether a level near an edge is in a real film's gap isn't settled.", "check_against_measurements": "In HSE06, eleven vertical levels in amorphous oxides were 0.9 eV from measured absorption, photoemission and detrapping energies (root mean square), which misses our bar of 0.6, though an absorption also has the attraction that these leave out. The error in a change was 1.2 eV, against 2.1 for predicting none. HSE06's thermodynamic levels in two silicate glasses failed against redox potentials in melts: under 80% of pairs were in order, and changes were worse than predicting none. A melt compensates each charge and these cells don't, and the errors follow the defect's charge, by about 1 eV for each unit.", "definitions": "A level is the Fermi level at which two relaxed charges are equal in energy, whatever barrier lies between them. A vertical level keeps the atoms of its first charge, and has no attraction between electron and hole. Each method's edges are its own highest filled and lowest empty levels of the same cell with nothing added. They can be tail states, and they and the film's own traps can lie on the miscoordinated atoms that a fast quench leaves. U is the level at which a charge gains an electron less that at which it loses one. It is given only at sites where every carrier is on or beside the defect, and the spin on the Cd changes in both steps with no bond between anions made or broken, so its mean needn't be the difference of the mean levels. A carrier counts as spread if under about half of it lies in a sphere of 15 atoms' volume. So small a cell can't hold a shallow, hydrogen-like state. A state with no unpaired electron is spin-restricted. Each method has its own state of each charge, which is the lowest that it found, except that one with a spread carrier has to be 0.7 eV lower to count, and one with a carrier trapped elsewhere 0.5 eV. Charges that weren't tried can be lower, as the film itself can trap further carriers. A bond is any contact within 0.45 Å of the covalent radii's sum that no third atom bridges at over 80°. Formation energies have the Fermi level at the method's own valence edge, and exchange atoms with hcp Cd and hcp Zn. They leave out what the glass itself gained, where undoing the defect shows a gain. If the Cd held all the change, its formal valence would be the charge plus 2. An atom's spin or share is that in its Voronoi cell.", "charges_tried": ["+1", "0", "−1"], "site": "3 of 6", "place_angstrom": [1.86, 7.53, 8.55], "bonds_of_the_Zn_that_was_there_in_r2scan": "O at 1.89, O at 1.92, O at 1.96, O at 2.11 Å", "the_host_cells_atoms_by_number_of_bonds_in_r2scan": {"Ga": {"4": 9, "5": 6}, "In": {"5": 5, "6": 10}, "O": {"3": 24, "4": 36}, "Zn": {"4": 10, "5": 5}}, "structure_before_relaxing_made_from_the_r2scan_host": {"lattice_angstrom": [[11.193, -0.262, -0.136], [-0.263, 10.803, -0.078], [-0.131, -0.079, 10.673]], "positions_angstrom": {"Ga1": [0.13, 7.38, 0.63], "Ga2": [2.57, 9.74, 6.59], "Ga3": [3.86, 1.04, 4.49], "Ga4": [5.54, 6.13, 0.78], "Ga5": [6.96, 1.76, 7.5], "Ga6": [9.32, 9.32, 11.38], "Ga7": [7.17, 3.53, 2.09], "Ga8": [4.3, 9.15, 3.38], "Ga9": [9.48, 0.46, 6.67], "Ga10": [1.56, 3.1, 3.45], "Ga11": [9.74, 8.74, 3.86], "Ga12": [3.21, 8.13, 0.65], "Ga13": [6.94, 7.1, 3.56], "Ga14": [5.36, 2.3, 10.32], "Ga15": [8.97, 8.47, 6.85], "In16": [2.09, 1.77, 6.79], "In17": [7.76, 2.2, 4.61], "In18": [4.68, 3.79, 7.03], "In19": [1.55, 6.71, 3.29], "In20": [4.29, 6.9, 5.77], "In21": [10.52, 3.91, 1.05], "In22": [4.56, 4.21, 3.6], "In23": [0.8, 10.43, 9.0], "In24": [10.08, 5.67, 8.34], "In25": [3.47, 1.12, 1.37], "In26": [7.38, 5.16, 6.05], "In27": [1.71, 4.87, 6.41], "In28": [4.36, 10.01, 8.98], "In29": [6.05, 9.75, 5.97], "In30": [10.47, 2.58, 8.89], "O31": [6.67, 5.79, 10.16], "O32": [5.87, 8.57, 9.52], "O33": [6.16, 5.68, 4.44], "O34": [0.9, 1.2, 2.87], "O35": [2.98, 0.22, 8.07], "O36": [9.38, 7.53, 10.98], "O37": [10.04, 7.03, 6.79], "O38": [8.85, 4.21, 4.88], "O39": [2.71, 8.86, 9.72], "O40": [5.22, -0.16, 4.45], "O41": [5.42, 5.82, 7.2], "O42": [2.51, 4.77, 2.8], "O43": [8.6, 4.72, 1.95], "O44": [3.66, 4.84, 5.39], "O45": [9.15, 9.92, 8.02], "O46": [8.77, 7.16, 3.83], "O47": [5.62, 4.69, 1.85], "O48": [3.22, 7.77, 4.12], "O49": [0.42, 6.83, 9.6], "O50": [-0.2, 3.56, 3.12], "O51": [3.35, 2.34, 3.22], "O52": [8.77, 1.85, 7.92], "O53": [-0.13, 6.12, 1.99], "O54": [9.45, 4.27, 9.84], "O55": [0.45, 5.91, 4.91], "O56": [8.03, 5.49, 7.95], "O57": [7.86, 10.2, 0.2], "O58": [9.86, 1.55, 5.19], "O59": [4.2, 8.91, 6.79], "O60": [9.37, 9.59, 5.44], "O61": [5.9, 2.95, 8.68], "O62": [3.92, 3.08, 0.32], "O63": [7.15, 2.77, 0.35], "O64": [11.04, 4.04, 7.35], "O65": [5.83, 8.32, 4.36], "O66": [7.58, 0.6, 5.98], "O67": [0.3, 1.29, 7.91], "O68": [6.65, 3.17, 6.26], "O69": [9.58, 9.92, 2.47], "O70": [3.78, 6.37, 0.36], "O71": [10.19, 1.86, 0.18], "O72": [6.25, 0.13, 8.1], "O73": [2.97, 10.47, 2.74], "O74": [1.63, 8.0, 1.54], "O75": [8.46, 1.89, 2.61], "O76": [1.28, 3.08, 5.32], "O77": [-0.26, 9.97, 10.75], "O78": [1.03, 9.05, 7.35], "O79": [1.89, 1.07, 10.51], "O80": [2.33, 6.77, 6.89], "O81": [4.07, 2.02, 6.03], "O82": [2.71, 3.54, 7.93], "O83": [0.37, 8.59, 4.12], "O84": [4.63, 8.82, 1.57], "O85": [7.16, 8.22, 7.02], "O86": [6.14, 2.79, 3.45], "O87": [6.78, 7.31, 1.72], "O88": [5.08, 0.62, 0.07], "O89": [1.14, 3.99, 0.0], "O90": [2.34, 0.1, 5.33], "Zn91": [9.83, 5.36, 3.58], "Zn92": [2.28, 2.82, 9.67], "Zn93": [7.39, 9.79, 8.87], "Zn94": [10.49, 3.36, 5.53], "Zn95": [0.44, 1.03, 1.0], "Zn96": [2.74, 4.76, 0.84], "Zn97": [8.29, 6.26, 0.84], "Zn98": [6.44, 6.92, 8.48], "Zn99": [6.34, 9.05, 0.74], "Zn100": [7.48, 4.16, 9.4], "Zn101": [1.2, 10.24, 3.52], "Zn102": [8.39, 1.27, 0.77], "Zn103": [10.22, 1.29, 3.25], "Zn104": [0.48, 7.66, 5.94], "Cd105": [1.86, 7.53, 8.55]}}, "gap_in_hse06_ev": 2.7, "gap_in_r2scan_ev": 1.5, "levels": [{"charges": "+1/0", "above_valence_edge_in_hse06_ev": 0.68, "below_conduction_edge_in_hse06_ev": 2.02, "above_valence_edge_in_r2scan_ev": -0.01, "notes_on_hse06": ["Here a carrier lies mainly on the film's atoms beyond the defect's first neighbours at charge +1, in a trap that the film has anyway or that the defect made."]}, {"charges": "0/−1", "above_valence_edge_in_hse06_ev": null, "below_conduction_edge_in_hse06_ev": null, "notes_on_hse06": ["Here there is no value, as a carrier is spread over the cell at charge −1."]}], "states_in_hse06": [{"charge": "+1", "unpaired_electrons": 1, "carriers": "some trapped elsewhere in the film", "lowest_of_the_charges_tried_at_fermi_levels": "below 0.68 eV", "formation_energy_in_r2scan_ev": 0.8, "correction_included_in_hse06_ev": 0.22, "bonds_of_the_added_Cd": "O at 2.11, O at 2.18, O at 2.20, O at 2.29 Å", "atoms_with_most_spin": [{"atom": "O89", "spin": 0.88, "from_the_added_atom_angstrom": 3.7, "bonds": "Zn at 2.03, Zn at 2.13, In at 2.42 Å"}], "other_minima": [{"uncorrected_energy_over_this_in_hse06_ev": 0.05, "unpaired_electrons": 1}, {"uncorrected_energy_over_this_in_hse06_ev": 0.65, "unpaired_electrons": 1, "carriers": "on or beside the defect"}], "unpaired_electrons_tried_in_either_method": [1], "starts": {"HSE06": 3, "r²SCAN": 16}, "largest_force_ev_per_angstrom": 0.037, "relaxed_positions_of_atoms_that_moved_over_0.15_angstrom": {"Ga1": [0.1, 7.14, 0.63], "Ga3": [3.97, 1.11, 4.61], "Ga4": [5.42, 6.55, 0.77], "Ga7": [6.88, 3.86, 1.93], "Ga8": [4.35, 9.01, 3.37], "Ga9": [9.25, 0.38, 6.5], "Ga12": [2.98, 8.67, 0.93], "In17": [7.74, 2.29, 4.46], "In21": [10.32, 3.84, 1.12], "In23": [0.95, 10.4, 9.04], "In30": [10.31, 2.49, 8.83], "O39": [2.67, 9.08, 9.86], "O40": [5.14, -0.21, 4.28], "O47": [5.38, 5.02, 1.84], "O49": [0.48, 6.41, 9.7], "O52": [8.7, 1.82, 7.78], "O53": [-0.23, 6.0, 2.06], "O60": [9.18, 9.52, 5.35], "O66": [7.43, 0.66, 5.81], "O67": [0.59, 1.47, 8.21], "O69": [9.7, 9.78, 2.43], "O70": [3.69, 6.45, 0.11], "O73": [2.91, 10.09, 2.27], "O74": [1.53, 7.81, 1.55], "O75": [8.51, 1.63, 2.68], "O78": [1.01, 9.19, 7.3], "O84": [4.71, 8.44, 1.58], "O86": [6.11, 2.93, 3.3], "O87": [6.95, 7.44, 1.75], "O89": [1.23, 4.11, 0.07], "Zn96": [3.07, 4.79, 0.9], "Zn103": [10.25, 1.08, 3.28], "Zn104": [0.56, 7.67, 6.08], "Cd105": [2.48, 6.98, 8.98]}}, {"charge": "0", "unpaired_electrons": 0, "lowest_of_the_charges_tried_at_fermi_levels": "above 0.68 eV", "formation_energy_in_r2scan_ev": 0.79, "bonds_of_the_added_Cd": "O at 2.13, O at 2.18, O at 2.19, O at 2.28 Å", "unpaired_electrons_tried_in_either_method": [0], "starts": {"HSE06": 3, "r²SCAN": 7}, "largest_force_ev_per_angstrom": 0.012, "relaxed_positions_of_atoms_that_moved_over_0.15_angstrom": {"Ga3": [3.94, 1.15, 4.62], "Ga4": [5.45, 6.24, 0.73], "Ga8": [4.41, 9.05, 3.38], "Ga9": [9.32, 0.4, 6.56], "Ga12": [2.94, 8.87, 0.97], "O39": [2.68, 9.07, 9.85], "O40": [5.1, -0.17, 4.33], "O47": [5.57, 4.83, 1.88], "O65": [6.02, 8.48, 4.23], "O66": [7.47, 0.64, 5.89], "O67": [0.46, 1.35, 8.08], "O70": [3.74, 6.28, 0.12], "O73": [2.8, 10.23, 2.29], "O74": [1.6, 7.82, 1.52], "O78": [1.02, 9.17, 7.24], "O84": [4.66, 8.63, 1.59], "Cd105": [2.5, 6.94, 9.06]}}, {"charge": "−1", "unpaired_electrons": 1, "carriers": "some spread over the cell", "bonds_of_the_added_Cd": "O at 2.12, O at 2.17, O at 2.19, O at 2.29 Å", "atoms_with_most_spin": [{"atom": "In25", "spin": 0.03, "from_the_added_atom_angstrom": 5.8, "bonds": "O at 2.08, O at 2.13, O at 2.16, O at 2.16, O at 2.21 Å"}], "unpaired_electrons_tried_in_either_method": [1], "starts": {"HSE06": 2, "r²SCAN": 12}, "largest_force_ev_per_angstrom": 0.007, "relaxed_positions_of_atoms_that_moved_over_0.15_angstrom": {"Ga1": [0.08, 7.23, 0.61], "Ga3": [3.94, 1.15, 4.62], "Ga4": [5.4, 6.44, 0.76], "Ga7": [6.97, 3.81, 1.99], "Ga9": [9.32, 0.4, 6.55], "Ga12": [2.95, 8.79, 0.93], "In23": [0.93, 10.35, 9.01], "O33": [6.14, 5.84, 4.52], "O39": [2.69, 9.07, 9.83], "O40": [5.11, -0.15, 4.3], "O47": [5.49, 4.99, 1.9], "O60": [9.25, 9.55, 5.36], "O65": [6.03, 8.52, 4.18], "O66": [7.47, 0.66, 5.86], "O67": [0.46, 1.36, 8.1], "O69": [9.71, 9.84, 2.46], "O70": [3.68, 6.33, 0.11], "O73": [2.89, 10.16, 2.28], "O74": [1.55, 7.85, 1.54], "O75": [8.47, 1.67, 2.7], "O78": [1.01, 9.18, 7.24], "O81": [4.13, 2.03, 6.17], "O84": [4.68, 8.48, 1.54], "O86": [6.13, 2.97, 3.39], "Zn103": [10.23, 1.14, 3.27], "Cd105": [2.5, 6.94, 9.01]}}]}